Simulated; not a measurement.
{"material": "amorphous SiO₂/largely crystalline HfO₂ with an oxide layer of Tm", "family": "dipole layers between amorphous silica and largely crystalline hafnia", "design": {"dopant": "Tm", "codopant": null, "share": 50}, "added_cations_1e14_per_cm2": {"Tm": 7.26}, "method": "Learned potentials made this structure. NEP89 quenched the two films, and PET-MAD relaxed them, and then, with every mass set to 25 u, melted the middle of the stack at 5000 K, held it at 3200 K for 4.5 ps, cooled it to 1400 K in 9 ps and then to 100 K, and relaxed it. r²SCAN in our DFT code at 500 eV (PAW, Γ point, dipole correction) then relaxed it for up to 12 steps, towards 0.12 eV/Å. Atoms tagged 0 stayed where the potentials put them, and those tagged 2 moved as one body. The undoped stacks' and crystalline oxides' values were calculated beforehand in our DFT code, with the same PAW files. A threshold shift is the vacuum step of a blank, which is the same stack with a layer of HfO₂, less this stack's. The learned potential is poor for open 4f shells, so it melted Lu in place of Tm, and only the DFT relaxation tells the two apart. There Tm is trivalent, with its 4f electrons held in the core, so their levels are left out of the gap.", "check_against_measurements": "This method missed its check: for six elements, differences between mean shifts were 0.32 V off, where 0.25 was allowed and predicting no change gives 0.44. That supports a large change's direction, and not its size. The other quantities are unchecked. No measured shift was compared for Tm.", "limits": "There is no silicon channel, gate metal or fixed charge, and the layer was put at the interface by hand. The potentials have no explicit long-range electrostatics. PET-MAD's energies favour large dipoles more than r²SCAN's do, so it probably exaggerates differences between layers. The slab's free faces can set its gap. The melt's height is fixed by an assumed volume for each oxide, which the added thickness mostly repeats.", "note": "This is one small glass. Its step scatters from glass to glass by 0.6 to 1.2 V, depending on the layer, so only the mean of many is a prediction. A state's shares are as our DFT code divides it among the atoms, and another division would give other shares.", "caution": "Some of these results are doubtful; see the notes after them.", "zero_of_the_shifts": "The blank only adds HfO₂ to HfO₂, which should shift nothing, yet its vacuum step lies 0.26 ± 0.05 V from that of the stack with no layer, for an unknown cause. So the zero of these shifts is unsure by about that much, and those from the blank were mostly more negative than the measured ones.", "threshold_shift_of_all_cells_V": {"mean": -0.266, "standard_error": 0.083, "cells": 126, "mean_from_the_stack_with_no_layer": -0.01}, "r2SCAN": {"vacuum_step_hafnia_less_silica_eV": -1.905, "slab_gap_eV": 3.265, "highest_filled_state_shares": {"Si": 0.03, "O": 0.94, "Hf": 0.0, "Tm": 0.02}, "lowest_empty_state_shares": {"Si": 0.0, "O": 0.45, "Hf": 0.55, "Tm": 0.0}, "threshold_shift_V": 0.5, "largest_force_left_eV_per_angstrom": 0.098, "dopants": {"Tm": {"effective_coordination_number": 4.87, "oxygen_bond_angstrom": 2.206, "share_of_its_oxygens_on_Si": 0.42, "share_of_its_oxygens_on_Hf": 0.67}}, "Si_O_Si_bridges": 39, "oxygens_on_one_Si": 18, "O_O_bonds": 0}, "structure_from_the_learned_potentials": {"cell_angstrom": [10.5, 10.5, 29.0], "elements": "Si O Si O O Si Si O Si O O O O Si O Si O O O O Si O Si O O Si Si Si O O O O Si O O Si O O O Si O O O Si O Si O O O O O O O Si Si O O O O O O O Si Si Si O Si O O Si O O O Hf O O O Hf Hf O Hf O O O O O O O O O O Hf O O O Hf O O O Hf O O O O O Hf O O O Hf O Hf O Hf Hf O Hf O O O O O Hf Hf O Hf Hf O O O Hf O Hf Hf O O Hf O O O Hf O Hf Hf Tm O O Tm O Tm O O O O O O Tm O Tm Tm Tm Tm O O", "tags": "00001100011011111111101000011110101011010100110101001100111000000000110012211121221212212221111111212211222122122122121112221111221221122122211111111111111111111111", "positions_angstrom": [[4.75, 7.036, 8.581], [2.42, 5.132, 5.835], [0.911, 1.338, 6.1], [9.968, 1.146, 5.331], [8.542, 0.661, 11.922], [7.471, 5.79, 9.248], [4.015, 5.354, 6.212], [6.361, 6.863, 8.791], [9.177, 10.267, 5.764], [10.337, 8.454, 9.779], [5.801, 4.44, 15.11], [8.077, 5.046, 7.933], [10.228, 2.729, 12.605], [3.868, 0.648, 10.836], [6.946, 4.793, 10.404], [8.95, 8.125, 10.546], [2.254, 8.504, 9.501], [7.877, 9.274, 10.106], [4.633, 1.189, 12.168], [4.534, 1.02, 9.402], [1.558, 4.649, 9.375], [4.184, 5.686, 7.821], [3.284, 8.233, 10.737], [8.884, 2.545, 8.046], [4.571, 6.675, 5.424], [6.017, 2.934, 6.188], [1.333, 4.062, 6.428], [9.184, 9.075, 13.58], [1.197, 5.027, 12.558], [9.063, 4.968, 12.045], [2.307, 0.983, 10.857], [9.097, 10.41, 7.404], [1.099, 10.362, 14.593], [2.568, 8.235, 5.444], [2.128, 0.874, 13.87], [8.727, 3.839, 7.072], [0.12, 9.967, 13.293], [7.081, 1.202, 9.649], [7.56, 3.459, 5.983], [10.487, 4.214, 11.903], [10.188, 4.301, 6.435], [7.075, 3.284, 12.548], [1.618, 2.688, 5.594], [0.97, 7.788, 8.796], [1.054, 6.182, 8.975], [8.142, 0.323, 10.439], [4.386, 8.223, 7.52], [9.516, 8.037, 14.742], [6.209, 0.022, 7.439], [9.685, 0.744, 9.833], [0.701, 8.116, 7.262], [10.209, 9.089, 5.243], [2.883, 4.64, 10.232], [4.443, 6.443, 17.344], [6.171, 10.5, 5.809], [0.667, 1.459, 7.699], [8.591, 6.686, 9.984], [4.351, 6.504, 18.964], [4.238, 7.081, 10.102], [5.818, 1.536, 5.348], [7.659, 10.104, 5.234], [1.819, 3.884, 7.95], [4.148, 8.184, 5.898], [5.887, 1.155, 8.549], [1.2, 8.951, 5.958], [4.926, 4.071, 5.795], [9.696, 1.158, 8.29], [5.078, 9.391, 5.308], [0.347, 3.946, 10.283], [7.439, 4.731, 11.985], [1.77, 10.483, 5.969], [5.759, 2.565, 7.758], [10.456, 6.01, 17.414], [4.267, 2.447, 23.342], [0.267, 9.45, 21.754], [3.572, 6.109, 14.259], [9.512, 8.194, 19.122], [4.684, 7.989, 20.132], [6.933, 7.697, 22.239], [1.133, 4.202, 15.442], [4.27, 5.946, 23.341], [3.124, 0.698, 23.764], [6.852, 0.455, 20.06], [5.566, 7.695, 23.712], [8.543, 2.714, 15.684], [0.269, 5.949, 21.753], [5.518, 9.449, 21.755], [1.643, 3.882, 19.677], [0.314, 4.197, 23.708], [8.043, 2.447, 21.95], [8.046, 5.947, 21.948], [4.059, 1.593, 13.993], [3.515, 3.456, 13.412], [3.542, 5.08, 17.04], [1.358, 0.792, 20.13], [9.906, 4.377, 16.293], [3.557, 1.051, 18.017], [9.448, 0.505, 18.997], [8.374, 4.197, 23.761], [3.055, 4.434, 15.1], [5.515, 2.448, 21.755], [3.126, 7.698, 23.763], [9.439, 4.18, 19.795], [3.682, 7.752, 16.678], [0.264, 2.446, 21.751], [9.519, 2.446, 23.338], [3.123, 4.198, 23.766], [2.894, 7.635, 12.186], [5.565, 4.196, 23.711], [9.522, 9.446, 23.342], [6.689, 7.984, 20.021], [9.518, 5.946, 23.339], [0.317, 0.698, 23.711], [0.04, 2.592, 19.656], [1.682, 4.197, 22.238], [2.796, 9.448, 21.951], [5.546, 0.933, 18.648], [5.518, 5.946, 21.754], [4.225, 10.226, 15.423], [8.503, 5.514, 15.507], [3.865, 9.332, 19.096], [8.376, 0.699, 23.766], [4.269, 9.447, 23.34], [6.932, 0.697, 22.24], [5.348, 2.964, 18.227], [7.828, 9.41, 18.978], [3.16, 9.669, 17.172], [1.53, 7.725, 20.148], [2.793, 2.448, 21.953], [2.796, 5.946, 21.952], [0.602, 9.484, 19.631], [5.566, 0.699, 23.713], [1.682, 0.696, 22.236], [6.055, 2.899, 16.215], [5.943, 6.414, 16.814], [8.044, 9.448, 21.958], [1.684, 7.697, 22.237], [8.522, 9.538, 17.001], [8.375, 7.694, 23.765], [0.316, 7.698, 23.71], [6.932, 4.197, 22.237], [1.837, 9.071, 15.237], [6.745, 6.17, 14.882], [9.183, 1.118, 16.949], [0.103, 5.96, 19.55], [1.245, 9.34, 17.738], [3.933, 2.696, 15.932], [3.245, 3.19, 18.138], [0.102, 0.503, 15.686], [8.121, 1.919, 13.579], [6.06, 9.651, 17.809], [8.098, 10.148, 14.185], [5.892, 8.073, 14.61], [6.736, 5.886, 12.878], [10.358, 2.69, 17.608], [7.094, 1.367, 17.3], [6.479, 9.835, 15.627], [4.147, 9.546, 10.993], [10.205, 8.086, 16.682], [3.168, 5.355, 12.114], [3.73, 8.17, 14.299], [0.463, 1.006, 11.701], [9.013, 8.289, 12.162], [6.076, 1.514, 14.731]]}, "structure_after_r2SCAN": {"cell_angstrom": [10.5, 10.5, 29.0], "elements": "Si O Si O O Si Si O Si O O O O Si O Si O O O O Si O Si O O Si Si Si O O O O Si O O Si O O O Si O O O Si O Si O O O O O O O Si Si O O O O O O O Si Si Si O Si O O Si O O O Hf O O O Hf Hf O Hf O O O O O O O O O O Hf O O O Hf O O O Hf O O O O O Hf O O O Hf O Hf O Hf Hf O Hf O O O O O Hf Hf O Hf Hf O O O Hf O Hf Hf O O Hf O O O Hf O Hf Hf Tm O O Tm O Tm O O O O O O Tm O Tm Tm Tm Tm O O", "tags": "00001100011011111111101000011110101011010100110101001100111000000000110012211121221212212221111111212211222122122122121112221111221221122122211111111111111111111111", "positions_angstrom": [[4.75, 7.036, 8.581], [2.42, 5.132, 5.835], [0.911, 1.338, 6.1], [9.968, 1.146, 5.331], [8.533, 0.629, 11.908], [7.467, 5.784, 9.235], [4.015, 5.354, 6.212], [6.361, 6.863, 8.791], [9.177, 10.267, 5.764], [10.335, 8.457, 9.772], [5.756, 4.333, 15.088], [8.077, 5.046, 7.933], [10.179, 2.743, 12.625], [3.861, 0.615, 10.811], [6.934, 4.772, 10.371], [8.935, 8.12, 10.505], [2.256, 8.508, 9.488], [7.87, 9.271, 10.061], [4.603, 1.165, 12.149], [4.526, 0.985, 9.381], [1.536, 4.637, 9.373], [4.184, 5.686, 7.821], [3.272, 8.224, 10.725], [8.884, 2.545, 8.046], [4.571, 6.675, 5.424], [6.017, 2.934, 6.188], [1.333, 4.062, 6.428], [9.134, 9.033, 13.533], [1.191, 5.014, 12.553], [9.025, 4.971, 12.033], [2.297, 0.932, 10.832], [9.097, 10.41, 7.404], [1.003, 10.368, 14.556], [2.568, 8.235, 5.444], [2.036, 0.866, 13.816], [8.727, 3.839, 7.072], [0.052, 9.943, 13.263], [7.077, 1.208, 9.652], [7.56, 3.459, 5.983], [10.456, 4.22, 11.907], [10.188, 4.301, 6.435], [7.059, 3.237, 12.489], [1.618, 2.688, 5.594], [0.97, 7.788, 8.796], [1.058, 6.182, 8.992], [8.139, 0.313, 10.418], [4.386, 8.223, 7.52], [9.477, 7.98, 14.674], [6.209, 0.022, 7.439], [9.679, 0.741, 9.829], [0.701, 8.116, 7.262], [10.209, 9.089, 5.243], [2.865, 4.583, 10.221], [4.34, 6.389, 17.288], [6.171, 10.5, 5.809], [0.667, 1.459, 7.699], [8.594, 6.674, 9.959], [4.23, 6.508, 18.904], [4.219, 7.059, 10.101], [5.818, 1.536, 5.348], [7.659, 10.104, 5.234], [1.819, 3.884, 7.95], [4.148, 8.184, 5.898], [5.887, 1.155, 8.549], [1.2, 8.951, 5.958], [4.926, 4.071, 5.795], [9.696, 1.158, 8.29], [5.078, 9.391, 5.308], [0.322, 3.94, 10.288], [7.407, 4.697, 11.948], [1.77, 10.483, 5.969], [5.759, 2.565, 7.758], [10.319, 5.898, 17.396], [4.147, 2.328, 23.3], [0.146, 9.332, 21.712], [3.538, 6.045, 14.25], [9.369, 8.049, 19.104], [4.575, 7.984, 20.075], [6.813, 7.578, 22.198], [1.033, 4.103, 15.458], [4.149, 5.827, 23.299], [3.004, 0.579, 23.722], [6.693, 0.326, 20.002], [5.446, 7.577, 23.67], [8.36, 2.653, 15.708], [0.149, 5.83, 21.712], [5.397, 9.331, 21.714], [1.544, 3.736, 19.661], [0.194, 4.078, 23.667], [7.923, 2.328, 21.909], [7.925, 5.829, 21.907], [3.992, 1.551, 13.961], [3.458, 3.411, 13.363], [3.456, 5.021, 16.985], [1.246, 0.671, 20.095], [9.792, 4.291, 16.268], [3.382, 0.962, 17.852], [9.32, 0.355, 18.961], [8.253, 4.079, 23.72], [2.948, 4.367, 15.041], [5.394, 2.33, 21.713], [3.005, 7.58, 23.721], [9.309, 4.097, 19.798], [3.574, 7.695, 16.619], [0.144, 2.328, 21.709], [9.398, 2.328, 23.297], [3.002, 4.079, 23.725], [2.851, 7.62, 12.164], [5.444, 4.078, 23.67], [9.401, 9.328, 23.3], [6.57, 7.883, 19.992], [9.398, 5.828, 23.297], [0.197, 0.58, 23.669], [-0.066, 2.538, 19.625], [1.562, 4.079, 22.196], [2.675, 9.33, 21.91], [5.372, 0.738, 18.583], [5.397, 5.828, 21.712], [4.14, 10.148, 15.34], [8.429, 5.462, 15.444], [3.864, 9.388, 19.024], [8.255, 0.581, 23.724], [4.149, 9.329, 23.299], [6.812, 0.579, 22.199], [5.227, 2.791, 18.184], [7.705, 9.297, 18.916], [3.001, 9.603, 17.056], [1.392, 7.634, 20.107], [2.672, 2.33, 21.911], [2.676, 5.828, 21.91], [0.455, 9.401, 19.589], [5.445, 0.58, 23.671], [1.561, 0.578, 22.195], [6.02, 2.793, 16.19], [5.845, 6.34, 16.773], [7.924, 9.329, 21.916], [1.563, 7.579, 22.196], [8.459, 9.421, 16.94], [8.254, 7.576, 23.724], [0.196, 7.58, 23.668], [6.811, 4.079, 22.196], [1.74, 9.079, 15.212], [6.647, 6.081, 14.841], [9.051, 1.01, 16.935], [-0.167, 5.966, 19.534], [1.119, 9.223, 17.711], [3.842, 2.649, 15.862], [3.14, 3.097, 18.036], [0.012, 0.524, 15.645], [8.063, 1.875, 13.556], [6.0, 9.476, 17.744], [8.044, 10.088, 14.156], [5.814, 7.993, 14.563], [6.645, 5.817, 12.838], [10.184, 2.604, 17.595], [6.969, 1.178, 17.257], [6.406, 9.758, 15.561], [4.157, 9.518, 10.99], [10.106, 7.966, 16.626], [3.202, 5.32, 12.077], [3.663, 8.118, 14.246], [0.458, 1.026, 11.702], [8.963, 8.258, 12.121], [6.006, 1.435, 14.691]]}, "notes_on_the_results": {"known_limit": "Where our DFT code holds a lanthanide's 4f shell in the core, it uses pslibrary's PAW files with an added f projector. That projector was set by agreement with VASP, so a repeat in VASP isn't wholly independent. "}, "run_times": ["melt and quench of 2 cells with the learned potential PET-MAD, 64 runs (164 atoms): 2,026 to 4,630 s each on 4 vCPUs (AMD EPYC, Intel Xeon).", "r²SCAN relaxation in our DFT code, 127 runs (164 atoms): 117 to 1,345 s each on 16 vCPUs (AMD EPYC, Intel Xeon).", "HSE06 single point in our DFT code, 4 runs (164 atoms): 503 to 930 s each on 16 vCPUs (AMD EPYC, Intel Xeon)."]}